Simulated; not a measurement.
{"formula": "ZrNb2Ru3", "space_group": "Cmmm", "property": "optical response and colour of a metal", "method": {"name": "r²SCAN", "program": "dft", "known_error": "In our tests on 21 metals, its reflectance near 633 nm missed the measured one by 4 percentage points in the median, but by 19 to 28 in copper, TiN and AuAl₂, and in an earlier test by 38 in VN."}, "notes": ["The spectrum is that of independent particles, without local fields or spin–orbit coupling. The free electrons' damping isn't calculated, but taken as 0.1 eV. The transitions between bands are smeared by 0.1 eV, and their lifetimes, which would smooth peaks and dips, are left out.", "A reflectance is a flat surface's at normal incidence, and the colour is that of its mirror reflection in daylight. They and ε are means over polarisations. The film is free-standing and has that mean ε, and the sunlight is AM1.5G. The sphere is far smaller than the wavelength, and a value for a range is a mean over photon energy. The dip is the lowest clear local minimum from 390 to 750 nm, and its place is only rough.", "These are the figures of the magnetic order that is given, and can change much with that order. The plasma energy and colour can be far off if the moments are false.", "The lowest plasmon is taken as the first energy at which ε₁ rises through zero with an ε₂ under 2, or under 5 if that zero is sharp. The strongest peak of energy loss can lie far higher. Over 8 eV ε₁ often grazes zero, so the plasmon can be many eV wide, and another zero could have counted. Its energy hasn't been tested against measurement."], "caution": "The crystal's structure or ground state is in some doubt; see the notes after the results.", "values": {"unscreened_plasma_energy_of_free_electrons_eV": 4.96, "least_unscreened_plasma_energy_over_polarisations_eV": 3.78, "polarisation_of_plasmon_and_onset": "along c", "lowest_plasmon_eV": 11.36, "interband_onset_eV": null, "reflectance_percent": {"450 nm": 59, "550 nm": 56, "633 nm": 53, "650 nm": 52}, "permittivity_at_633_nm": {"ε1": 12, "ε2": 25}, "dip_in_reflectance": {"wavelength_nm": 700, "reflectance_percent": 52}, "interband_ε2": {"0.5 eV": 69, "0.75 eV": 48, "1 eV": 35, "1.25 eV": 24, "1.5 eV": 22, "2 eV": 26, "3 eV": 27, "5 eV": 17}, "colour_CIELAB": {"L*": 79, "a*": -1, "b*": -3, "C*": 3}, "sunlight_absorbed_by_an_opaque_piece_percent": 40, "daylight_through_a_10_nm_film_percent": 15, "width_of_hyperbolic_range_eV": 0.0, "absorption_of_a_small_sphere_in_water_um2_per_um3": {"400 to 700 nm": 8.0, "700 to 1350 nm": 5.1}, "mean_interband_ε2_from_800_to_2500_nm": 37}, "structure": {"cell": {"a": 4.513, "b": 13.569, "c": 3.188}, "sites": [["Zr", "2a", 0, 0, 0], ["Nb", "4i", 0, 0.3295, 0], ["Ru", "2c", 0.5, 0, 0.5], ["Ru", "4j", 0, 0.1676, 0.5]], "relaxed_in": "r²SCAN", "starting_structure": "a calculated one from the Alexandria database"}, "ground_state": {"method": "r²SCAN", "program": "dft", "energy_above_hull_meV_per_atom": 74, "magnetic_order": "ferromagnetic"}, "notes_on_the_results": {"notes": ["The free electrons' plasma energy is 4.96 eV (5.4 along a, 3.8 along b and 5.5 along c). The plasmon is given for light polarised along c, where the crystal conducts best. That polarisation's ε₁ first rises through zero at 1.34 eV, but with an ε₂ of 21 that is too damped to count as a plasmon. The lowest zero that is sharp, or has little loss, is the plasmon at 11.36 eV.", "Up to 8 eV, the mean ε₂ of the transitions between bands has a local peak of 31 at 2.7 eV. For light polarised along c, the ε₂ of the transitions between bands is already over 1 at 0.3 eV, the lowest energy that is looked at, so no onset is given. A clear window, in which it stays under 1 just above the plasmon, is looked for only where the plasmon lies under 5 eV.", "The absorption of a small sphere of it in water has no strong, clear peak between 0.5 and 5 eV, but rises to 30 μm² per μm³ by 5 eV. The sphere's plasmon needs ε₁ near −3.5 and a small ε₂.", "From 2.85 eV to 3.29 eV, ε₁ is negative for one polarisation and positive for another, and that is the widest of several such stretches. But to count as hyperbolic it has to be larger in size than ε₂ in both, and no such range is 0.05 eV wide. Within that stretch it comes nearest at 2.99 eV, where ε is 1.0 + 27i along a, −3.0 + 29i along b and 2.8 + 27i along c.", "The remaining notes are on the crystal's structure and ground state.", "DFT often gives a metal weak moments that the real one lacks, so this one's may not be real.", "The ground state leaves out spin–orbit coupling, which is strong on Ru, and can change or remove the moments, and with them the order and any gap."]}, "run_times": {"this_property": ["r²SCAN single point with independent-particle optics (6 atoms, 960 k-points, 480-point k-mesh for the optics, 106 bands, k·p interpolation between the k-points, spin-polarised): 4.1 min on 4 vCPUs (Intel Xeon)."]}}